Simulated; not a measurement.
{"formula": "C5H7N3", "space_group": "P2_12_12_1", "property": "effective masses", "method": {"name": "r²SCAN+rVV10 without spin–orbit coupling or phonons, as the bare bands' conductivity masses, averaged over each edge's carriers at 300 K", "program": "The DFT code and BoltzTraP2 26.3.1"}, "notes": ["A carrier's mass is the harmonic mean over directions.", "The distance to the next band is the least at one k-point, among the states within 0.1 eV of the edge.", "Coordinates of k are in the reciprocal axes of the conventional cell.", "The remaining notes are on the crystal's structure and ground state.", "In a crystal of molecules, the gap in r²SCAN+rVV10 was typically 35 to 45% narrower than by G₀W₀ in our tests."], "values": {"electron_mass_mₑ": 4.0, "electron_masses_by_direction_mₑ": {"along a": 1.6, "along b": 13, "along c": 29}, "electron_density_of_states_mass_mₑ": 7.8, "effective_density_of_conduction_states_at_300_K_per_cm3": 5.5e+20, "conduction_bottom_at": "zone-boundary point k = (0.5, 0, 0)", "distance_to_the_next_conduction_band_eV": 0.0, "hole_mass_mₑ": 5.6, "hole_masses_by_direction_mₑ": {"along c": 3.9, "along b": 6.7, "along a": 7.6}, "hole_density_of_states_mass_mₑ": 5.9, "effective_density_of_valence_states_at_300_K_per_cm3": 3.6e+20, "valence_top_at": "Γ", "distance_to_the_next_valence_band_eV": 0.0}, "structure": {"cell": {"a": 5.552, "b": 7.121, "c": 12.466}, "sites": [["C", "4a", 0.0335, 0.0402, 0.3589], ["C", "4a", 0.0602, 0.5478, 0.9523], ["C", "4a", 0.1213, 0.5899, 0.0571], ["C", "4a", 0.205, 0.0856, 0.9952], ["C", "4a", 0.2492, 0.9459, 0.3872], ["H", "4a", 0.0594, 0.6723, 0.6668], ["H", "4a", 0.0378, 0.1544, 0.0179], ["H", "4a", 0.0843, 0.0385, 0.7407], ["H", "4a", 0.1065, 0.0585, 0.1971], ["H", "4a", 0.1575, 0.6663, 0.2611], ["H", "4a", 0.1825, 0.5859, 0.8877], ["H", "4a", 0.2106, 0.3389, 0.5743], ["N", "4a", 0.022, 0.574, 0.2455], ["N", "4a", 0.1002, 0.1217, 0.8066], ["N", "4a", 0.1455, 0.9623, 0.5754]], "relaxed_in": "r²SCAN+rVV10", "starting_structure": "a measured one from the Crystallography Open Database"}, "ground_state": {"method": "r²SCAN+rVV10", "program": "dft", "energy_above_hull_meV_per_atom": 127, "magnetic_order": "none"}, "notes_on_the_results": {"notes": ["Two bands meet at the conduction bottom, to within 5 meV."], "on_the_method": {"known_error": "We have no test on crystals of molecules or on bands as narrow as its electrons' and holes', whose masses depend strongly on the functional, and whose real carriers often hop as small polarons."}}, "run_times": {"this_property": ["r²SCAN+rVV10 single point with band energies, 6 runs (60 atoms, 24 k-points): from 11 s (bands at 2 k-points) to 61 s (bands at 320 k-points) on 16 vCPUs, summing to 3.6 min.", "BoltzTraP2, band interpolation and Boltzmann transport (60 atoms, 10 bands, 370 irreducible k-points): 4 s on 4 vCPUs (AMD EPYC).", "Together these used 59 vCPU-minutes."]}}